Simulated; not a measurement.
{"material": "amorphous SiO₂", "defect": "interstitial Ti", "method": "These results are calculated by density functional theory, in the hybrid HSE06 unless a key names another functional. The film is modelled by 6 periodic cells, with no surface, which were chosen from 12 for a low energy, a wide gap and few dangling bonds. First the learned potential PET-MAD-S 1.6 quenched them from the melt at about 80 K/ps, with springs to keep hot anions from pairing. r²SCAN then aged each by keeping whichever of over 100 local disturbances lowered it, and r²SCAN+rVV10 relaxed it to zero stress. Plain r²SCAN then relaxed its atoms once more. Each site is a random hollow of a cell. The film only relaxes about the defect, and isn't melted or annealed with it, so an impurity that was there during growth may be bonded otherwise. The search can move the defect by a bond or more, and to another place at each charge. Our plane-wave PAW DFT code relaxed each charge at fixed volume and spin, first in r²SCAN (500 eV) from distorted starts and from the neighbouring charges' structures, and then in HSE06 (450 eV) from the best of those, at the k-point (¼, ¼, ¼), with Γ too for the band edges. Spin–orbit coupling and zero-point motion are left out. Charged cells have Kumagai and Oba's correction, and vertical levels that of Gake et al., both in our own code, with the film's dielectric constants from perturbation theory in r²SCAN, at Γ in one to three of its cells.", "known_error": "In our tests, mostly on vacancies, H and main-group guests in oxides and nitrides, a site's thermodynamic level in HSE06 moved by 0.05 eV in VASP at the same structures (root mean square), by 0.2 in a cell four times as large, and by 0.2 with 60% more starts, which moved a mean of six sites by 0.1. Most hardly moved, and a few by 1 eV or more. Those starts moved HSE06's vertical levels by 0.4 eV, and formation energies in both HSE06 and r²SCAN by 0.2, apart from two sites in Si₃N₄. Where we compared them, HSE06's gaps of such cells lay from about 1.5 eV under measured ones (SiO₂ and AlN) to about 1 over (Nb₂O₅), so whether a level near an edge is in a real film's gap isn't settled.", "check_against_measurements": "In HSE06, eleven vertical levels in amorphous oxides were 0.9 eV from measured absorption, photoemission and detrapping energies (root mean square), which misses our bar of 0.6, though an absorption also has the attraction that these leave out. The error in a change was 1.2 eV, against 2.1 for predicting none. HSE06's thermodynamic levels in two silicate glasses failed against redox potentials in melts: under 80% of pairs were in order, and changes were worse than predicting none. A melt compensates each charge and these cells don't, and the errors follow the defect's charge, by about 1 eV for each unit.", "warnings": ["Some of these results are doubtful; see the notes after them."], "definitions": "A level is the Fermi level at which two relaxed charges are equal in energy, whatever barrier lies between them. A vertical level keeps the atoms of its first charge, and has no attraction between electron and hole. Each method's edges are its own highest filled and lowest empty levels of the same cell with nothing added. They can be tail states, and they and the film's own traps can lie on the miscoordinated atoms that a fast quench leaves. U is the level at which a charge gains an electron less that at which it loses one. It is given only at sites where every carrier is on or beside the defect, and the spin on the Ti changes in both steps with no bond between anions made or broken, so its mean needn't be the difference of the mean levels. A carrier counts as spread if under about half of it lies in a sphere of 15 atoms' volume. So small a cell can't hold a shallow, hydrogen-like state. A state with no unpaired electron is spin-restricted. Each method has its own state of each charge, which is the lowest that it found, except that one with a spread carrier has to be 0.7 eV lower to count, and one with a carrier trapped elsewhere 0.5 eV. Charges that weren't tried can be lower, as the film itself can trap further carriers. A bond is any contact within 0.45 Å of the covalent radii's sum that no third atom bridges at over 80°. Formation energies have the Fermi level at the method's own valence edge, and exchange atoms with ω-Ti. They leave out what the glass itself gained, where undoing the defect shows a gain. If the Ti held all the change, its formal valence would be the charge. An atom's spin or share is that in its Voronoi cell.", "charges_tried": ["+2", "+1", "0"], "charges_left_out_as_too_large_for_the_cell": ["+4", "+3"], "site": "2 of 6", "place_angstrom": [10.73, 10.96, 3.11], "the_host_cells_atoms_by_number_of_bonds_in_r2scan": {"O": {"2": 72}, "Si": {"4": 36}}, "structure_before_relaxing_made_from_the_r2scan_host": {"lattice_angstrom": [[11.727, 0.015, -0.007], [0.015, 11.403, 0.171], [-0.007, 0.171, 11.573]], "positions_angstrom": {"O1": [3.82, 2.45, 1.67], "O2": [4.86, 1.62, 11.24], "O3": [5.85, 9.45, 1.54], "O4": [7.17, 10.68, 3.38], "O5": [0.85, 3.22, 7.81], "O6": [8.36, 8.76, 2.03], "O7": [6.43, 3.31, 5.99], "O8": [9.11, 4.17, 11.43], "O9": [11.18, 3.27, 10.03], "O10": [3.22, 9.47, 1.35], "O11": [8.32, 3.77, 4.19], "O12": [1.16, 5.36, 11.24], "O13": [7.91, 1.78, 7.53], "O14": [8.79, 6.46, 0.84], "O15": [11.63, 5.28, 2.88], "O16": [5.78, 6.83, 11.23], "O17": [3.09, 5.37, 9.44], "O18": [7.32, 2.04, 10.7], "O19": [3.64, 5.29, 0.4], "O20": [8.17, 5.28, 6.36], "O21": [9.35, 11.15, 6.89], "O22": [2.46, 0.52, 0.26], "O23": [4.16, 6.84, 4.23], "O24": [1.59, 3.27, 2.78], "O25": [9.71, 1.6, 11.51], "O26": [4.35, 0.02, 2.32], "O27": [10.11, 4.2, 7.78], "O28": [1.82, 3.36, 5.32], "O29": [9.74, 2.1, 5.67], "O30": [3.39, 2.97, 7.4], "O31": [10.5, 1.63, 8.13], "O32": [2.71, 7.66, 7.98], "O33": [7.91, 6.12, 9.99], "O34": [2.26, 5.29, 6.94], "O35": [10.15, 9.5, 11.03], "O36": [11.37, 3.28, 1.02], "O37": [10.45, 6.17, 10.46], "O38": [9.48, 6.71, 3.33], "O39": [6.07, 1.78, 3.05], "O40": [0.41, 8.67, 6.94], "O41": [2.91, 10.07, 10.35], "O42": [8.49, 11.21, 10.05], "O43": [2.39, 10.21, 7.74], "O44": [5.48, 5.63, 2.1], "O45": [10.49, 5.0, 5.21], "O46": [3.56, 0.79, 8.89], "O47": [9.61, 8.83, 5.98], "O48": [8.69, 1.38, 3.32], "O49": [3.83, 4.37, 3.79], "O50": [10.86, 8.05, 1.54], "O51": [5.88, 4.16, 11.47], "O52": [2.65, 8.63, 5.55], "O53": [0.72, 6.24, 8.84], "O54": [0.58, 7.9, 10.9], "O55": [0.8, 9.96, 0.5], "O56": [4.88, 9.89, 8.46], "O57": [7.2, 9.56, 7.13], "O58": [11.51, 7.32, 4.8], "O59": [6.25, 5.4, 4.52], "O60": [7.83, 11.16, 0.94], "O61": [7.63, 8.71, 10.56], "O62": [7.03, 0.81, 5.27], "O63": [10.34, 6.71, 7.13], "O64": [10.8, 2.86, 3.47], "O65": [5.33, 1.24, 7.14], "O66": [3.54, 1.84, 4.09], "O67": [5.32, 2.93, 9.14], "O68": [4.46, 9.29, 3.81], "O69": [5.12, 8.33, 6.26], "O70": [9.31, 9.15, 8.58], "O71": [6.15, 7.63, 8.66], "O72": [2.7, 3.19, 10.94], "Si73": [8.33, 0.85, 11.11], "Si74": [0.28, 6.41, 10.38], "Si75": [0.06, 3.68, 2.53], "Si76": [5.88, 2.74, 10.65], "Si77": [4.47, 9.85, 2.3], "Si78": [10.8, 6.07, 4.03], "Si79": [5.82, 8.86, 7.63], "Si80": [11.47, 8.79, 0.22], "Si81": [9.37, 1.3, 7.03], "Si82": [6.67, 1.8, 6.49], "Si83": [3.46, 10.57, 8.91], "Si84": [10.33, 3.1, 11.4], "Si85": [8.88, 9.63, 10.06], "Si86": [6.84, 7.34, 10.1], "Si87": [11.11, 3.1, 8.43], "Si88": [3.4, 1.83, 0.23], "Si89": [8.82, 9.66, 7.13], "Si90": [2.02, 8.8, 7.04], "Si91": [7.33, 9.98, 1.93], "Si92": [4.92, 5.55, 3.63], "Si93": [2.36, 10.31, 0.25], "Si94": [4.12, 8.26, 4.99], "Si95": [10.93, 7.91, 6.2], "Si96": [4.49, 1.52, 2.82], "Si97": [7.23, 0.81, 3.68], "Si98": [7.3, 4.45, 5.26], "Si99": [9.41, 2.56, 4.17], "Si100": [9.04, 5.75, 11.09], "Si101": [2.69, 3.24, 3.97], "Si102": [2.24, 6.15, 8.3], "Si103": [2.64, 4.81, 10.9], "Si104": [4.38, 2.0, 8.19], "Si105": [9.36, 7.51, 1.93], "Si106": [5.25, 5.38, 0.51], "Si107": [9.77, 5.28, 6.65], "Si108": [2.07, 3.68, 6.87], "Ti109": [10.73, 10.96, 3.11]}}, "gap_in_hse06_ev": 7.51, "gap_in_r2scan_ev": 6.36, "levels": [{"charges": "+2/+1", "above_valence_edge_in_hse06_ev": 3.8, "below_conduction_edge_in_hse06_ev": 3.71, "above_valence_edge_in_r2scan_ev": 2.72}, {"charges": "+1/0", "above_valence_edge_in_hse06_ev": 5.34, "below_conduction_edge_in_hse06_ev": 2.17, "above_valence_edge_in_r2scan_ev": 4.49}], "vertical_levels": [{"from_charge": "+2", "to_charge": "+1", "above_valence_edge_in_hse06_ev": 4.98, "below_conduction_edge_in_hse06_ev": 2.53}, {"from_charge": "+1", "to_charge": "+2", "above_valence_edge_in_hse06_ev": 2.92, "below_conduction_edge_in_hse06_ev": 4.59}, {"from_charge": "+1", "to_charge": "0", "above_valence_edge_in_hse06_ev": 7.26, "below_conduction_edge_in_hse06_ev": 0.25}, {"from_charge": "0", "to_charge": "+1", "above_valence_edge_in_hse06_ev": 3.27, "below_conduction_edge_in_hse06_ev": 4.24}], "u_by_charge_in_hse06_ev": {"+1": 1.54}, "states_in_hse06": [{"charge": "+2", "unpaired_electrons": 2, "carriers": "on or beside the defect", "lowest_of_the_charges_tried_at_fermi_levels": "below 3.80 eV", "formation_energy_in_r2scan_ev": -3.91, "correction_included_in_hse06_ev": 2.14, "bonds_of_the_added_Ti": "O at 2.04, O at 2.11, O at 2.22, O at 2.31 Å", "atoms_with_most_spin": [{"atom": "Ti109", "spin": 1.85}], "other_minima": [{"uncorrected_energy_over_this_in_hse06_ev": 0.06, "unpaired_electrons": 2}], "unpaired_electrons_tried_in_either_method": [0, 2], "starts": {"HSE06": 2, "r²SCAN": 11}, "largest_force_ev_per_angstrom": 0.02, "relaxed_positions_of_atoms_that_moved_over_0.15_angstrom": {"O1": [3.69, 2.35, 1.75], "O3": [5.87, 9.77, 1.41], "O7": [6.45, 3.31, 6.14], "O13": [8.08, 1.78, 7.53], "O15": [11.51, 5.18, 2.79], "O23": [4.05, 6.75, 4.37], "O24": [1.46, 3.14, 2.91], "O26": [4.12, -0.08, 2.56], "O27": [10.17, 4.09, 7.66], "O31": [10.67, 1.54, 8.0], "O36": [11.47, 3.19, 0.92], "O39": [5.95, 1.65, 3.09], "O40": [0.48, 8.63, 6.81], "O45": [10.42, 4.89, 5.1], "O52": [2.75, 8.8, 5.47], "O53": [0.81, 6.38, 8.82], "O60": [8.18, 11.26, 1.17], "O63": [10.45, 6.61, 7.05], "O64": [10.57, 2.66, 3.13], "O65": [5.47, 1.21, 7.35], "O68": [4.66, 9.03, 3.63], "Si82": [6.74, 1.81, 6.63], "Si96": [4.34, 1.44, 2.91], "Si97": [7.09, 0.75, 3.8], "Ti109": [9.95, 12.17, 2.16]}}, {"charge": "+1", "unpaired_electrons": 3, "carriers": "on or beside the defect", "lowest_of_the_charges_tried_at_fermi_levels": "above 3.80 eV and below 5.34 eV", "formation_energy_in_r2scan_ev": -1.19, "correction_included_in_hse06_ev": 0.62, "bonds_of_the_added_Ti": "O at 2.28, O at 2.30, O at 2.33, O at 2.39 Å", "atoms_with_most_spin": [{"atom": "Ti109", "spin": 2.58}], "unpaired_electrons_tried_in_either_method": [1, 3], "starts": {"HSE06": 2, "r²SCAN": 17}, "largest_force_ev_per_angstrom": 0.041, "relaxed_positions_of_atoms_that_moved_over_0.15_angstrom": {"O26": [4.17, -0.04, 2.4], "O36": [11.43, 3.13, 1.0], "O54": [0.62, 7.88, 11.06], "O68": [4.53, 9.14, 3.73], "Ti109": [11.91, 12.22, 0.87]}}, {"charge": "0", "unpaired_electrons": 2, "carriers": "on or beside the defect", "lowest_of_the_charges_tried_at_fermi_levels": "above 5.34 eV", "formation_energy_in_r2scan_ev": 3.31, "bonds_of_the_added_Ti": "O at 1.89, O at 2.23, Si at 2.53 Å", "atoms_with_most_spin": [{"atom": "Ti109", "spin": 1.86}], "other_minima": [{"uncorrected_energy_over_this_in_hse06_ev": 1.17, "unpaired_electrons": 4}, {"uncorrected_energy_over_this_in_hse06_ev": 1.27, "unpaired_electrons": 4}], "unpaired_electrons_tried_in_either_method": [0, 2, 4], "starts": {"HSE06": 3, "r²SCAN": 23}, "largest_force_ev_per_angstrom": 0.024, "relaxed_positions_of_atoms_that_moved_over_0.15_angstrom": {"O1": [3.51, 2.32, 1.76], "O2": [4.92, 1.76, 11.4], "O3": [5.58, 9.92, 1.35], "O4": [7.02, 10.64, 3.41], "O5": [0.69, 2.89, 7.67], "O6": [7.67, 8.49, 2.11], "O10": [3.0, 9.51, 1.16], "O12": [1.21, 5.44, 11.48], "O13": [7.68, 1.67, 7.54], "O14": [8.55, 6.3, 0.97], "O15": [11.23, 5.24, 2.75], "O17": [3.04, 5.6, 9.6], "O19": [3.75, 5.21, 0.5], "O22": [2.6, 0.53, 0.04], "O23": [4.01, 6.68, 4.24], "O24": [1.44, 3.47, 3.04], "O26": [3.78, -0.11, 2.67], "O28": [2.04, 3.78, 5.54], "O29": [9.49, 2.13, 5.68], "O30": [3.24, 3.26, 7.83], "O31": [10.22, 1.62, 8.16], "O32": [2.75, 7.63, 7.8], "O34": [1.56, 5.33, 7.51], "O35": [9.89, 8.93, 11.09], "O37": [10.53, 6.16, 10.77], "O38": [9.06, 6.55, 3.54], "O39": [5.74, 1.59, 3.03], "O40": [0.5, 8.66, 6.76], "O41": [3.39, 9.98, 10.19], "O42": [8.64, 11.12, 10.16], "O48": [8.41, 1.44, 3.3], "O49": [3.94, 4.27, 3.67], "O50": [10.25, 8.14, 2.0], "O51": [6.04, 4.19, 11.49], "O52": [2.73, 8.73, 5.42], "O53": [0.85, 7.03, 9.46], "O54": [0.4, 7.94, 11.93], "O55": [0.94, 10.31, -0.57], "O56": [5.01, 9.94, 8.13], "O57": [7.28, 9.36, 6.97], "O58": [11.37, 7.26, 4.65], "O60": [7.94, 11.03, 1.04], "O61": [7.41, 8.78, 10.37], "O62": [6.81, 0.82, 5.27], "O64": [10.66, 2.73, 3.43], "O65": [5.05, 1.58, 6.95], "O66": [3.29, 1.9, 4.24], "O68": [4.48, 8.97, 3.48], "O69": [5.18, 8.23, 6.06], "O71": [6.1, 7.53, 8.52], "Si74": [0.3, 6.69, 10.95], "Si75": [-0.09, 3.66, 2.58], "Si77": [4.19, 9.88, 2.2], "Si78": [10.54, 6.03, 4.0], "Si79": [5.87, 8.74, 7.43], "Si80": [11.0, 8.94, 0.77], "Si81": [9.16, 1.27, 7.01], "Si82": [6.51, 1.88, 6.43], "Si83": [3.65, 10.58, 8.71], "Si90": [2.09, 8.83, 6.91], "Si91": [7.08, 9.97, 1.94], "Si93": [2.48, 10.33, -0.16], "Si94": [4.12, 8.17, 4.83], "Si96": [4.13, 1.41, 2.95], "Si97": [6.98, 0.78, 3.68], "Si99": [9.24, 2.56, 4.14], "Si101": [2.66, 3.4, 4.11], "Si102": [2.06, 6.41, 8.6], "Si104": [4.31, 2.15, 8.25], "Si105": [8.85, 7.38, 2.15], "Si108": [1.9, 3.8, 7.13], "Ti109": [11.53, 11.39, 0.49]}}], "notes_on_the_results": {"warnings": ["HSE06 often shares a hole between two O in silica, as at five of our six sites of Al there, where spin resonance finds it on one."]}}